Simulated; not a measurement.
{"formula": "Li2WO3(TeO3)", "space_group": "P2_1/c", "property": "an insulator's band gap by Slater's half-occupation idea, a semilocal stand-in for GW", "method": {"name": "the DFT-1/2 method, starting from the crystal as relaxed in r²SCAN", "program": "VASP 6.6.1; Quantum ESPRESSO 7.5 for the free atoms' tabulated potentials", "run_in": "PBEsol-1/2", "in_general": "Ferreira, Marques and Teles's method (2008) adds to PBEsol the change in an atom's potential on losing half an electron, cut off to give the widest gap. It is self-consistent, without spin–orbit coupling. Against Tran and Blaha's measured gaps (2017), ours average 0.3 eV too wide for 32 semiconductors (at worst 1.0), and too narrow for five wide-gap oxides (0.5), seven wide-gap halides (1.0), and copper(I) oxide and halides (0.9). Quantum ESPRESSO's atomic code gives that change in the potential, and VASP the levels. Our own scripts trim the change, add it to the PAW data, choose the shells and radii, and find the band edges.", "caveats": ["Its base functional and its rule for d shells were kept here partly because the alternatives overshot measured gaps further, and this crystal may have been among those compared."]}, "values": {"band_gap_in_PBEsol-1/2_in_eV": 4.5, "excess_of_the_least_direct_gap_over_the_band_gap_in_PBEsol-1/2_in_eV": 0}, "structure": {"cell": {"a": 5.39, "b": 12.977, "c": 8.507, "beta": 124.83}, "sites": [["Li", "4e", 0.0423, 0.0674, 0.2391], ["Li", "4e", 0.262, 0.1449, 0.0192], ["W", "4e", 0.4756, 0.0926, 0.7567], ["Te", "4e", 0.1805, 0.7041, 0.932], ["O", "4e", 0.1582, 0.0564, 0.7629], ["O", "4e", 0.1928, 0.6924, 0.7092], ["O", "4e", 0.2214, 0.2486, 0.6917], ["O", "4e", 0.3058, 0.0211, 0.1622], ["O", "4e", 0.314, 0.0928, 0.5087], ["O", "4e", 0.3299, 0.6569, 0.4678]], "relaxed_in": "r²SCAN", "starting_structure": "a measured one from the Crystallography Open Database"}, "notes_on_the_results": {"notes": ["Band gap in PBEsol-1/2, by VASP, on the structure that r²SCAN gave: 4.50 eV, direct, at Γ.", "In plain PBEsol, the valence top's projection on the atoms' orbitals is 79% O p and 11% Te p. Half an electron was taken from O 2p.", "The radius was scanned on a coarser k-mesh, where plain PBEsol gives a gap of 3.61 eV. With O 2p's potential cut off at 1.06, 1.24 and 1.45 Å, the gap is 4.38, 4.50 and 4.37 eV, so 1.24 Å was taken.", "With the correction, Te 5s holds 16% of the top on that mesh, short of the quarter from which a shell is corrected. Correcting it too would give 4.74 eV there, in place of 4.50. With the correction, Te 5p holds 16% of the top on that mesh, short of the quarter from which a shell is corrected. Correcting it too, with a quarter of an electron from each bonded shell, would give 4.22 eV there, in place of 4.50. That threshold is only a convention, and a like crystal may fall on its other side.", "With the correction, the projection is 66% O p, 16% Te s and 16% Te p at the valence top, and 66% W d and 19% O p at the conduction bottom.", "Band gap in r²SCAN itself, by our DFT code in the ground state: 4.02 eV, indirect, from Γ to a point near k = (0.02, 0.06, −0.41). Here k is in the reciprocal axes of the conventional cell."]}, "run_times": {"this_calculation": ["VASP, PBEsol-1/2 ground state and band-edge search, with the coarser runs that choose the correction (40 atoms, 20 k-points): 2.0 h on 16 vCPUs (AMD EPYC)."]}}